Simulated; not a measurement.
{"formula": "In3SeF7", "space_group": "P3m1", "property": "phonon spectrum", "method": {"name": "harmonic phonons by finite displacements in r²SCAN+rVV10", "program": "The DFT code for the forces and phonopy 4.13 for the interpolation, with our own scripts for the force constants and sums", "known_error": "In our tests of r²SCAN on insulators without moments, the highest optical frequency at Γ, without any longitudinal shift, was typically 1.3% from the measured one (91 crystals) and the entropy at 298 K 1.2% (62), with nine in ten within about 6 and 4%, but one soft polar mode was 30% too low."}, "notes": ["The force constants are from frozen waves at 4 distinct wavevectors, on a superlattice that is at least 11 Å across.", "The LO–TO splitting is from Born charges and ε∞ found by perturbation theory with r²SCAN.", "The optical frequencies at Γ are without the shift of the longitudinal modes.", "The sums over the modes are given whether or not the crystal survives to each temperature, and leave out anharmonicity and thermal expansion.", "An instability between the calculated wavevectors could be missed, as could a weak one to a uniform strain.", "The Debye temperature is that of a Debye spectrum with the same mean frequency, and can lie far from the usual one, which rests on the sound waves.", "The dispersion's lines are in the reciprocal axes of the conventional cell, and run from Γ up to the wave that doubles the primitive cell. A point with * is interpolated, which is least sure for the lowest branches, and can make a real mode imaginary. At ζ = 0 the longitudinal modes have their shift for that direction.", "The remaining notes are on the crystal's structure and ground state.", "The gap of a halide in r²SCAN+rVV10 is typically 25 to 35% too narrow, by our tests."], "caution": "Some of these results are doubtful; see the notes after them.", "structure": {"cell": {"a": 6.814, "c": 5.673}, "sites": [["In", "3d", 0.1623, 0.8377, 0], ["Se", "1a", 0, 0, 0.3099], ["F", "1b", "1/3", "2/3", 0.8115], ["F", "3d", 0.4823, 0.5177, 0.1498], ["F", "3d", 0.8566, 0.1434, 0.8036]], "relaxed_in": "r²SCAN+rVV10", "starting_structure": "a calculated one from the Alexandria database"}, "values": {"has_imaginary_modes": null, "highest_frequency_cm-1": 519, "optical_frequencies_at_gamma_cm-1": [51, 58, 58, 102, 102, 117, 117, 144, 160, 160, 181, 181, 209, 218, 241, 241, 261, 288, 297, 344, 344, 375, 375, 384, 403, 403, 414, 440, 459, 459], "highest_longitudinal_frequency_at_gamma_cm-1": 519, "frequencies_at_zone_boundary_cm-1": {"A": [10, 10, 34, 50, 58, 58, 102, 102, 119, 119, 145, 157, 157, 182, 182, 200, 225, 240, 240, 261, 288, 308, 345, 345, 374, 374, 396, 400, 400, 439, 440, 459, 459], "M": [21, 28, 35, 50, 81, 82, 90, 104, 115, 137, 145, 162, 169, 184, 184, 217, 219, 237, 247, 261, 293, 296, 354, 360, 373, 384, 385, 385, 404, 413, 440, 463, 516], "L": [23, 24, 46, 48, 81, 84, 91, 105, 117, 138, 140, 156, 163, 184, 187, 207, 215, 235, 250, 256, 295, 303, 355, 362, 369, 380, 386, 396, 401, 415, 440, 464, 493]}, "dispersion_cm-1": {"(ζ, 0, 0)": {"ζ = 0": [0, 0, 0, 51, 58, 60, 102, 102, 117, 126, 144, 160, 162, 181, 193, 209, 218, 241, 261, 261, 288, 297, 344, 348, 375, 380, 384, 403, 407, 414, 440, 459, 519], "ζ = 1/4*": [11, 22, 51, 52, 58, 67, 95, 103, 116, 130, 144, 161, 167, 183, 189, 213, 218, 239, 253, 261, 292, 295, 349, 355, 373, 381, 385, 396, 408, 412, 441, 461, 517], "ζ = 1/2": [21, 28, 35, 50, 81, 82, 90, 104, 115, 137, 145, 162, 169, 184, 184, 217, 219, 237, 247, 261, 293, 296, 354, 360, 373, 384, 385, 385, 404, 413, 440, 463, 516]}, "(ζ, ζ, 0)": {"ζ = 0": [0, 0, 0, 51, 58, 60, 102, 102, 117, 126, 144, 160, 162, 181, 193, 209, 218, 241, 261, 261, 288, 297, 344, 348, 375, 380, 384, 403, 407, 414, 440, 459, 519], "ζ = 1/3*": [32, 34, 44, 60, 71, 75, 95, 106, 108, 140, 151, 156, 172, 180, 188, 216, 217, 245, 248, 253, 291, 297, 353, 368, 372, 374, 384, 395, 403, 404, 441, 471, 510], "ζ = 1/2": [21, 28, 35, 50, 81, 82, 90, 104, 115, 137, 145, 162, 169, 184, 184, 217, 219, 237, 247, 261, 293, 296, 354, 360, 373, 384, 385, 385, 404, 413, 440, 463, 516]}, "(0, 0, ζ)": {"ζ = 0": [0, 0, 0, 51, 58, 58, 102, 102, 117, 117, 152, 160, 160, 181, 181, 209, 221, 241, 241, 262, 288, 305, 344, 344, 375, 375, 396, 403, 403, 440, 440, 459, 459], "ζ = 1/4*": [6, 6, 24, 51, 58, 58, 102, 102, 118, 118, 149, 158, 158, 182, 182, 204, 223, 241, 241, 261, 288, 306, 344, 344, 375, 375, 396, 401, 401, 439, 440, 459, 459], "ζ = 1/2": [10, 10, 34, 50, 58, 58, 102, 102, 119, 119, 145, 157, 157, 182, 182, 200, 225, 240, 240, 261, 288, 308, 345, 345, 374, 374, 396, 400, 400, 439, 440, 459, 459]}}, "density_of_states": {"bin_width_cm-1": 40, "percent_of_modes": [6, 11, 10, 8, 10, 8, 7, 6, 5, 13, 6, 6, 3]}, "mean_frequency_cm-1": 236, "mean_frequency_by_element_cm-1": {"In": 156, "Se": 160, "F": 282}, "debye_temperature_of_the_mean_frequency_K": 454, "widest_gap_cm-1": 36, "branch_groups": [{"branches": 6, "range_cm-1": [0, 84], "kinetic_energy_percent": {"In": 61, "F": 27, "Se": 11}}, {"branches": 7, "range_cm-1": [90, 172], "kinetic_energy_percent": {"F": 59, "In": 30, "Se": 10}}, {"branches": 2, "range_cm-1": [180, 193], "kinetic_energy_percent": {"F": 38, "Se": 36, "In": 26}}, {"branches": 2, "range_cm-1": [200, 225], "kinetic_energy_percent": {"F": 57, "In": 28, "Se": 15}}, {"branches": 3, "range_cm-1": [235, 262], "kinetic_energy_percent": {"F": 59, "In": 25, "Se": 17}}, {"branches": 2, "range_cm-1": [288, 308], "kinetic_energy_percent": {"F": 90}}, {"branches": 9, "range_cm-1": [344, 442], "kinetic_energy_percent": {"F": 88, "In": 12}}, {"branches": 2, "range_cm-1": [459, 519], "kinetic_energy_percent": {"F": 90}}], "zero_point_energy_meV_per_atom": 44.0, "vibrational_free_energy_meV_per_atom": {"50 K": 43, "100 K": 39, "200 K": 22, "298 K": -4, "600 K": -126, "1000 K": -345}, "vibrational_entropy_J_per_K_mol_atoms": {"50 K": 4.7, "100 K": 10.8, "200 K": 21.7, "298 K": 29.9, "600 K": 46.1, "1000 K": 58.5}, "isochoric_heat_capacity_J_per_K_mol_atoms": {"50 K": 6.2, "100 K": 12.0, "200 K": 19.0, "298 K": 21.8, "600 K": 24.1, "1000 K": 24.6}, "isochoric_specific_heat_at_298_K_J_per_g_K": 0.431, "mean_on_site_force_constant_N_per_m": {"In": 272, "Se": 146, "F": 109}, "rms_displacement_along_one_axis_at_298_K_Å": null, "rms_displacement_along_one_axis_at_0_K_Å": null, "rms_displacement_by_axis_at_298_K_Å": null}, "ground_state": {"method": "r²SCAN+rVV10", "program": "dft", "energy_above_hull_meV_per_atom": 141, "magnetic_order": "none"}, "notes_on_the_results": {"notes": ["The mode of 10 cm⁻¹ at A is within the calculation's noise of zero, and so might be imaginary.", "The zone's boundary is listed only where a wave doubles the cell. The softest mode there has 62% of its kinetic energy on In, 23% on F and 15% on Se, and moves the atoms mostly perpendicular to c.", "A mode at Γ or on the zone's boundary is too soft, beside the calculation's noise, to be sure of its frequency or that it's real, so the displacements are unsettled and may be far off, and the sums at 50 to 200 K are less sure than the rest."]}, "run_times": {"this_property": ["r²SCAN+rVV10 single point, 17 runs (11 atoms, 72 k-points): 15 to 26 s each on 4 vCPUs (AMD EPYC), summing to 6.2 min.", "r²SCAN+rVV10 single point, 46 runs (22 atoms, 36 k-points): 8 to 39 s each on 16 vCPUs, summing to 11 min.", "r²SCAN DFPT permittivity and Born charges with their ground state (11 atoms, 48 k-points, further k-points of its own for the field's response): 11 s on 16 vCPUs (AMD EPYC).", "phonopy, phonon spectrum and thermal properties from given force constants (11 atoms): 5 s on 4 vCPUs (Intel Xeon).", "phonopy, phonon density of states from given force constants (11 atoms): 3 s on 4 vCPUs (Intel Xeon).", "phonopy, phonon dispersion from given force constants (11 atoms): 1 s on 4 vCPUs (Intel Xeon).", "Together these used 3.5 vCPU-hours."]}}